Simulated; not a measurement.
{"formula": "ZrTiO4", "space_group": "P1", "property": "electric field gradients and quadrupole couplings", "method": {"name": "r²SCAN", "program": "dft", "known_error": "In our tests on 74 crystals, 83 quadrupole couplings of various elements lay typically 10% from the measured ones, and within 25% four times in five, though small ones can be far off."}, "notes": ["The gradients are for atoms at rest. Vzz is the tensor's principal value of largest size. A coupling is the size of eQVzz/h, for the isotope's tabulated quadrupole moment Q (Stone, IAEA, INDC(NDS)-0833, 2021). A site's number counts its element's sites in the structure's order.", "The remaining notes are on the crystal's structure and ground state.", "In a wide-gap oxide of Ti, V, Nb, Ta, Mo or W, the gap in r²SCAN is typically 0 to 15% below the measured edge of absorption, by our tests."], "caution": "Some of these results are doubtful; see the notes after them.", "structure": {"cell": {"a": 4.911, "b": 5.388, "c": 10.003, "alpha": 94.71, "beta": 92.35, "gamma": 91.24}, "sites": [["Zr", "1a", 0, 0, 0], ["Zr", "1a", 0.0196, 0.0174, 0.5008], ["Zr", "1a", 0.4355, 0.5022, 0.0041], ["Zr", "1a", 0.9476, 0.577, 0.7198], ["Ti", "1a", -0.0239, 0.5894, 0.2366], ["Ti", "1a", 0.4733, 0.4774, 0.4781], ["Ti", "1a", 0.4938, 0.1166, 0.7422], ["Ti", "1a", 0.521, 0.0763, 0.2339], ["O", "1a", 0.177, 0.6934, 0.8918], ["O", "1a", 0.2146, 0.665, 0.3951], ["O", "1a", 0.2295, 0.8801, 0.6532], ["O", "1a", 0.177, 0.332, 0.1395], ["O", "1a", 0.2722, 0.8297, 0.145], ["O", "1a", 0.2344, 0.1976, 0.8783], ["O", "1a", 0.237, 0.3633, 0.6153], ["O", "1a", 0.3112, 0.1639, 0.3842], ["O", "1a", 0.6568, 0.1757, 0.0735], ["O", "1a", 0.6657, 0.4201, 0.8334], ["O", "1a", 0.7238, 0.2316, 0.594], ["O", "1a", 0.7102, 0.4109, 0.3192], ["O", "1a", 0.7397, 0.9183, 0.8191], ["O", "1a", 0.7392, 0.7098, 0.5561], ["O", "1a", 0.7993, 0.9163, 0.3145], ["O", "1a", 0.7855, 0.6845, 0.081]], "relaxed_in": "r²SCAN", "starting_structure": "a calculated one from the Materials Project"}, "values": {"sites": {"Zr1": {"Vzz_1e21_V_per_m2": -7.79, "asymmetry": 0.72, "isotope": "91Zr", "quadrupole_coupling_size_MHz": 33.2, "highest_NQR_line_MHz": 9.19}, "Zr2": {"Vzz_1e21_V_per_m2": 8.93, "asymmetry": 0.4, "isotope": "91Zr", "quadrupole_coupling_size_MHz": 38.0, "highest_NQR_line_MHz": 11.1}, "Zr3": {"Vzz_1e21_V_per_m2": -7.8, "asymmetry": 0.16, "isotope": "91Zr", "quadrupole_coupling_size_MHz": 33.2, "highest_NQR_line_MHz": 9.9}, "Zr4": {"Vzz_1e21_V_per_m2": 10.6, "asymmetry": 0.63, "isotope": "91Zr", "quadrupole_coupling_size_MHz": 45.2, "highest_NQR_line_MHz": 12.7}, "Ti1": {"Vzz_1e21_V_per_m2": -3.9, "asymmetry": 0.95, "Vzz_axis": "at 71° to its shortest bond (to O)", "isotope": "49Ti", "quadrupole_coupling_size_MHz": 23.3, "highest_NQR_line_MHz": 4.5}, "Ti2": {"Vzz_1e21_V_per_m2": -5.46, "asymmetry": 0.5, "Vzz_axis": "at 67° to its shortest bond (to O)", "isotope": "49Ti", "quadrupole_coupling_size_MHz": 32.6, "highest_NQR_line_MHz": 6.81}, "Ti3": {"Vzz_1e21_V_per_m2": -4.17, "asymmetry": 0.31, "Vzz_axis": "at 65° to its shortest bond (to O)", "isotope": "49Ti", "quadrupole_coupling_size_MHz": 24.9, "highest_NQR_line_MHz": 5.28}, "Ti4": {"Vzz_1e21_V_per_m2": 5.95, "asymmetry": 0.89, "Vzz_axis": "at 44° to its shortest bond (to O)", "isotope": "49Ti", "quadrupole_coupling_size_MHz": 35.5, "highest_NQR_line_MHz": 6.97}, "O1": {"Vzz_1e21_V_per_m2": -2.23, "asymmetry": 0.37, "isotope": "17O", "quadrupole_coupling_size_MHz": 1.38, "highest_NQR_line_MHz": 0.404}, "O2": {"Vzz_1e21_V_per_m2": -2.75, "asymmetry": 0.53, "isotope": "17O", "quadrupole_coupling_size_MHz": 1.7, "highest_NQR_line_MHz": 0.488}, "O3": {"Vzz_1e21_V_per_m2": 2.23, "asymmetry": 0.98, "isotope": "17O", "quadrupole_coupling_size_MHz": 1.38, "highest_NQR_line_MHz": 0.367}, "O4": {"Vzz_1e21_V_per_m2": 1.59, "asymmetry": 0.4, "isotope": "17O", "quadrupole_coupling_size_MHz": 0.985, "highest_NQR_line_MHz": 0.287}, "O5": {"Vzz_1e21_V_per_m2": 1.12, "asymmetry": 0.09, "isotope": "17O", "quadrupole_coupling_size_MHz": 0.692, "highest_NQR_line_MHz": 0.207}, "O6": {"Vzz_1e21_V_per_m2": 1.96, "asymmetry": 0.63, "isotope": "17O", "quadrupole_coupling_size_MHz": 1.21, "highest_NQR_line_MHz": 0.341}, "O7": {"Vzz_1e21_V_per_m2": 1.28, "asymmetry": 0.47, "isotope": "17O", "quadrupole_coupling_size_MHz": 0.791, "highest_NQR_line_MHz": 0.228}, "O8": {"Vzz_1e21_V_per_m2": -2.39, "asymmetry": 0.59, "isotope": "17O", "quadrupole_coupling_size_MHz": 1.48, "highest_NQR_line_MHz": 0.42}, "O9": {"Vzz_1e21_V_per_m2": -3.09, "asymmetry": 0.34, "isotope": "17O", "quadrupole_coupling_size_MHz": 1.91, "highest_NQR_line_MHz": 0.561}, "O10": {"Vzz_1e21_V_per_m2": -1.41, "asymmetry": 0.79, "isotope": "17O", "quadrupole_coupling_size_MHz": 0.875, "highest_NQR_line_MHz": 0.24}, "O11": {"Vzz_1e21_V_per_m2": 1.64, "asymmetry": 0.85, "isotope": "17O", "quadrupole_coupling_size_MHz": 1.01, "highest_NQR_line_MHz": 0.275}, "O12": {"Vzz_1e21_V_per_m2": 1.8, "asymmetry": 0.42, "isotope": "17O", "quadrupole_coupling_size_MHz": 1.11, "highest_NQR_line_MHz": 0.324}, "O13": {"Vzz_1e21_V_per_m2": -2.1, "asymmetry": 0.38, "isotope": "17O", "quadrupole_coupling_size_MHz": 1.3, "highest_NQR_line_MHz": 0.38}, "O14": {"Vzz_1e21_V_per_m2": -2.58, "asymmetry": 0.58, "isotope": "17O", "quadrupole_coupling_size_MHz": 1.59, "highest_NQR_line_MHz": 0.452}, "O15": {"Vzz_1e21_V_per_m2": 2.25, "asymmetry": 0.69, "isotope": "17O", "quadrupole_coupling_size_MHz": 1.39, "highest_NQR_line_MHz": 0.388}, "O16": {"Vzz_1e21_V_per_m2": -3.62, "asymmetry": 0.42, "isotope": "17O", "quadrupole_coupling_size_MHz": 2.24, "highest_NQR_line_MHz": 0.651}}}, "ground_state": {"method": "r²SCAN", "program": "dft", "energy_above_hull_meV_per_atom": 21, "magnetic_order": "none"}, "notes_on_the_results": {"notes": ["Where the asymmetry is near 1, Vzz's sign and axis say little.", "The remaining notes are on the crystal's structure and ground state.", "The crystal's relaxation moved far from the starting structure.", "Another structure of this formula, one from Alexandria in space group P2/c, lies 17 meV per atom below the crystal."]}, "run_times": {"this_property": ["r²SCAN single point with electric field gradients (24 atoms, 150 k-points): 28 s on 16 vCPUs (AMD EPYC)."]}}